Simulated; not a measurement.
{"formula": "Cu3NbSe2S2", "space_group": "Cmm2", "property": "point defect", "of": {"defect": "Cu vacancy", "site": ["Cu", "2a", 0, 0, 0]}, "method": {"name": "r²SCAN supercell at one k-point, searched from several starting structures in PBEsol, corrected for its size, and set against HSE06's band edges", "program": "VASP 6.6.1, with our DFT code for the band edges and the permittivity, and pydefect 0.10.1 for the correction"}, "notes": ["The remaining notes are on the crystal's structure and ground state.", "r²SCAN puts Cu's and Ag's filled d levels too high, so such a compound's gap is typically 0.6 to 1.1 eV too narrow, and can close."], "structure": {"cell": {"a": 7.763, "b": 8.004, "c": 5.568}, "sites": [["Cu", "2a", 0, 0, 0], ["Cu", "4c", 0.25, 0.25, 0.4815], ["Nb", "2a", 0, 0, 0.4952], ["Se", "4d", 0.2585, 0, 0.7445], ["S", "4e", 0, 0.2344, 0.2519]], "relaxed_in": "r²SCAN", "starting_structure": "a calculated one from the Materials Project"}, "values": {"host_band_gap_eV": 2.32, "stable_charges": [0, -1], "transition_levels": [{"charges": "0/-1", "above_valence_band_eV": 0.21, "below_conduction_band_eV": 2.11, "kind": "shallow acceptor"}], "formation_energy_with_fermi_level_at_valence_band_top_eV": {"0": 1.1, "-1": 1.31}, "formation_energy_with_fermi_level_in_mid_gap_eV": 0.15, "growth_for_these_energies": {"favours_the_defect": "most", "chemical_potentials_from_elements_at_0_K_eV": {"Cu": -0.53}, "in_equilibrium_with": ["elemental Se", "solid Nb₂Se₉ from the Materials Project", "solid CuNbS₃ (structure by analogy)"]}, "opposite_growth": {"chemical_potentials_from_elements_at_0_K_eV": {"Cu": 0.0}, "in_equilibrium_with": ["elemental Cu"], "adds_to_formation_energy_eV": 0.53}}, "ground_state": {"method": "r²SCAN", "program": "our DFT code", "energy_above_hull_meV_per_atom": 0, "magnetic_order": "none"}, "notes_on_the_results": {"notes": ["Charges from +1 to −1 were calculated, in a supercell of 48 atoms whose images lie 9.8 Å apart. There, at one mean-value k-point, away from Γ, VASP relaxed six defect structures with PBEsol, and then, with r²SCAN, the best at each charge that the defect held. A relaxation stops, often at its first step in the second functional, once it is predicted to gain under 4 meV more in the first or 8 meV in the second, and that gain is counted. One that runs out of steps may have up to 50 meV left. The size correction (after Kumagai and Oba) uses a static permittivity of 6.8 to 6.9 by axis. Of two sites it is on the one that is lowest at a charge of −1, by 0.01 eV in PBEsol. Its other charges were started only there, and on another site its levels may differ.", "Aligned by the mean electrostatic potential, HSE06's valence-band top lies 0.52 eV below r²SCAN's, and its conduction-band bottom 0.17 eV above r²SCAN's, whose gap is 1.63 eV with the supercell's settings. Unless it is said below, a deep level stays put while those edges move, so its depth changes by that edge's shift.", "The level (0/−1) is shallow: no deeper state of its hole was found by a search that began in PBEsol, and a hydrogen-like model with a calculated band mass of 0.74 free-electron masses binds it by roughly 0.21 eV.", "At a charge of −1, its 2 nearest S (at first 2.34 Å away) move about 0.05 Å outwards, its 2 nearest Se (at first 2.46 Å away) move about 0.05 Å outwards, and its 2 nearest Nb (at first 2.76 to 2.81 Å away) move about 0.05 Å inwards.", "With the Fermi level less than 1.01 eV below the conduction-band bottom its energy is below zero, so it would form until it had pushed the Fermi level back."], "on_the_method": {"known_error": "This sort of defect wasn't checked systematically, but donors' levels deeper than 0.1 eV were 0.4 eV from measured ones on average, and anion vacancies' 0.6 eV; formation energies were 0.5 eV off for Schottky and Frenkel pairs, nearly all in halides, and a like calculation of neutral oxygen vacancies was 0.8 eV off."}}, "run_times": {"this_property": ["Our DFT code, r²SCAN single point (8 atoms, 48 k-points): 9 s on 4 vCPUs (AMD EPYC).", "Our DFT code, HSE06 single point with band energies (8 atoms, 54 k-points, bands at 7 k-points): 76 s on 16 vCPUs (AMD EPYC).", "Our DFT code, r²SCAN single point with band energies (8 atoms, 108 k-points, bands at 4 k-points): 10 s on 4 vCPUs (AMD EPYC).", "Our DFT code, r²SCAN DFPT Γ-point phonons, permittivity and Born charges with their ground state (8 atoms, 96 k-points, further k-points of its own for the field's response): 42 s on 16 vCPUs (AMD EPYC).", "pydefect, finite-size charge corrections, 6 runs: 2 to 3 s each on 4 vCPUs, summing to 14 s.", "Its runs, timed or not, include those on the perfect crystal, and any on an element, but not those behind its hull of competing phases."]}}